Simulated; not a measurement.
{"material": "amorphous Hf₀.₇Ga₀.₃O₁.₈₅ on GaN", "family": "amorphous insulators on GaN and silicon carbide", "design": {"channel": "GaN", "host": "Hf", "guest": "Ga", "share": 0.3, "nitrogen": 0}, "what": "one periodic stack of amorphous Hf₀.₇Ga₀.₃O₁.₈₅ and GaN(0001), with two interfaces", "formula": "Ga132Hf28H18N120O83", "method": "Quenched from the melt with the learned potential PET-MAD, and partly relaxed in r²SCAN with the channel's inner planes held. The barriers use this stack's line-up, HSE06 edges for the channel, and dielectric-dependent PBE0 edges for the vibrating glass. The channel is two mirrored halves, whose backs are capped with hydrogen and face each other across a gap.", "check_against_measurements": {"summary": "Barriers for holes were compared with 18 photoemission values from three groups, mostly of simple oxides on GaN. A change of insulator within one group's values was 0.63 eV off, against 1.03 eV for predicting no change, but among the metal oxides alone it was hardly better than predicting no change. Barriers for electrons failed the same check (1.6 eV off, no better than no change), and oxynitrides, the interface's own dipole and the other properties are unchecked.", "properties": {"barrier for holes": {"bar": "missed, with an error in a change of 0.63 eV, where 0.5 was allowed and predicting no change gives 1.03", "least_change_taken_as_resolved": "0.65 eV"}}, "failed": {"barrier for electrons": "an error in a change of 1.63 eV, against a bar of 0.50 and 1.60 for predicting no change"}}, "known_limit": "Against 12 measured cases on GaN and SiC, ten of this method's conduction edges were within about 0.8 eV, as often high as low. MgO's was about 3 eV too low, and that of an oxide of Al and Ti 1.5 eV too high. So a change in the barrier for electrons between insulators was no better than predicting none.", "caveats": ["By our own rule, a cell is partly crystallised if its cations' strongest Bragg peak is over half a perfect crystal's. Glassy ones have 0.15 to 0.4 of it, and some lie between.", "The hybrid's gaps of these glasses can miss those of real films by about 2 eV either way. Silica's is 9.9 eV against a measured 8.9 (Afanas'ev and Stesmans, 2000), and MgO's barriers on GaN are 2.3 eV for holes and 0.1 for electrons, against a measured 1.2 and 2.8 (Supardan and colleagues, 2019)."], "against_photoemission": "This very pair wasn't compared. In the check's HfO₂ on GaN, the barrier for holes is 0.31 eV above the median of 2 series of measurements (whose values span 1.3 eV). This design may miss by another amount.", "quench_ps": 13.8, "partly_crystallised": false, "strongest_bragg_peak_of_the_cations": 0.215, "barriers_ev": {"electrons": 1.814, "holes": 1.0}, "r2scan_gap_at_one_k_point_ev": 2.158, "largest_force_left_ev_angstrom": 0.089, "structure_from_learned_potential": {"lattice_angstrom": [[9.567, 5.524, 0.0], [-9.567, 5.524, 0.0], [0.0, 0.0, 46.394]], "sites_fractional": [["Ga", 0.0033, 0.4984, 0.6056], ["Ga", 0.1685, 0.8338, 0.6042], ["Ga", 0.0031, 0.9978, 0.602], ["Ga", 0.1678, 0.3322, 0.6055], ["Ga", 0.3327, 0.6661, 0.6077], ["Ga", 0.3362, 0.1665, 0.6018], ["Ga", 0.5025, 0.4992, 0.6038], ["Ga", 0.6689, 0.8335, 0.6033], ["Ga", 0.4997, 0.9935, 0.6077], ["Ga", 0.6659, 0.3318, 0.6034], ["Ga", 0.8393, 0.6683, 0.6039], ["Ga", 0.8377, 0.165, 0.6023], ["N", 0.1677, 0.6657, 0.5919], ["N", 0.3383, 0.9989, 0.5909], ["N", 0.17, 0.1691, 0.5899], ["N", 0.3353, 0.5012, 0.5926], ["N", 0.4981, 0.829, 0.5916], ["N", 0.5025, 0.3343, 0.5899], ["N", 0.6684, 0.6655, 0.5905], ["N", 0.8356, 0.998, 0.5896], ["N", 0.6649, 0.162, 0.5919], ["N", 0.8357, 0.4976, 0.5913], ["N", 0.0043, 0.8326, 0.5895], ["N", 0.0038, 0.3341, 0.5901], ["Ga", 0.167, 0.6663, 0.5494], ["Ga", 0.3344, 0.9993, 0.5489], ["Ga", 0.167, 0.1678, 0.5483], ["Ga", 0.3332, 0.5006, 0.5496], ["Ga", 0.4988, 0.8325, 0.5494], ["Ga", 0.5004, 0.3339, 0.5481], ["Ga", 0.6669, 0.6665, 0.5486], ["Ga", 0.8334, 0.9995, 0.548], ["Ga", 0.6652, 0.165, 0.5492], ["Ga", 0.8342, 0.4998, 0.5489], ["Ga", 0.0008, 0.833, 0.5481], ["Ga", 0.001, 0.334, 0.5486], ["N", 0.0, 0.5, 0.535], ["N", 0.1667, 0.8333, 0.535], ["N", 0.0, 0.0, 0.535], ["N", 0.1667, 0.3333, 0.535], ["N", 0.3333, 0.6667, 0.535], ["N", 0.3333, 0.1667, 0.535], ["N", 0.5, 0.5, 0.535], ["N", 0.6667, 0.8333, 0.535], ["N", 0.5, 0.0, 0.535], ["N", 0.6667, 0.3333, 0.535], ["N", 0.8333, 0.6667, 0.535], ["N", 0.8333, 0.1667, 0.535], ["Ga", 0.0, 0.5, 0.4928], ["Ga", 0.1667, 0.8333, 0.4928], ["Ga", 0.0, 0.0, 0.4928], ["Ga", 0.1667, 0.3333, 0.4928], ["Ga", 0.3333, 0.6667, 0.4928], ["Ga", 0.3333, 0.1667, 0.4928], ["Ga", 0.5, 0.5, 0.4928], ["Ga", 0.6667, 0.8333, 0.4928], ["Ga", 0.5, 0.0, 0.4928], ["Ga", 0.6667, 0.3333, 0.4928], ["Ga", 0.8333, 0.6667, 0.4928], ["Ga", 0.8333, 0.1667, 0.4928], ["N", 0.1667, 0.6667, 0.479], ["N", 0.3333, 1.0, 0.479], ["N", 0.1667, 0.1667, 0.479], ["N", 0.3333, 0.5, 0.479], ["N", 0.5, 0.8333, 0.479], ["N", 0.5, 0.3333, 0.479], ["N", 0.6667, 0.6667, 0.479], ["N", 0.8333, 1.0, 0.479], ["N", 0.6667, 0.1667, 0.479], ["N", 0.8333, 0.5, 0.479], ["N", 0.0, 0.8333, 0.479], ["N", 1.0, 0.3333, 0.479], ["Ga", 0.1667, 0.6667, 0.4368], ["Ga", 0.3333, 1.0, 0.4368], ["Ga", 0.1667, 0.1667, 0.4368], ["Ga", 0.3333, 0.5, 0.4368], ["Ga", 0.5, 0.8333, 0.4368], ["Ga", 0.5, 0.3333, 0.4368], ["Ga", 0.6667, 0.6667, 0.4368], ["Ga", 0.8333, 1.0, 0.4368], ["Ga", 0.6667, 0.1667, 0.4368], ["Ga", 0.8333, 0.5, 0.4368], ["Ga", 0.0, 0.8333, 0.4368], ["Ga", 1.0, 0.3333, 0.4368], ["N", 0.0, 0.5, 0.423], ["N", 0.1667, 0.8333, 0.423], ["N", 0.0, 0.0, 0.423], ["N", 0.1667, 0.3333, 0.423], ["N", 0.3333, 0.6667, 0.423], ["N", 0.3333, 0.1667, 0.423], ["N", 0.5, 0.5, 0.423], ["N", 0.6667, 0.8333, 0.423], ["N", 0.5, 0.0, 0.423], ["N", 0.6667, 0.3333, 0.423], ["N", 0.8333, 0.6667, 0.423], ["N", 0.8333, 0.1667, 0.423], ["Ga", 0.0, 0.5, 0.3808], ["Ga", 0.1667, 0.8333, 0.3808], ["Ga", 0.0, 0.0, 0.3808], ["Ga", 0.1667, 0.3333, 0.3808], ["Ga", 0.3333, 0.6667, 0.3808], ["Ga", 0.3333, 0.1667, 0.3808], ["Ga", 0.5, 0.5, 0.3808], ["Ga", 0.6667, 0.8333, 0.3808], ["Ga", 0.5, 0.0, 0.3808], ["Ga", 0.6667, 0.3333, 0.3808], ["Ga", 0.8333, 0.6667, 0.3808], ["Ga", 0.8333, 0.1667, 0.3808], ["N", 0.1667, 0.6667, 0.367], ["N", 0.3333, 1.0, 0.367], ["N", 0.1667, 0.1667, 0.367], ["N", 0.3333, 0.5, 0.367], ["N", 0.5, 0.8333, 0.367], ["N", 0.5, 0.3333, 0.367], ["N", 0.6667, 0.6667, 0.367], ["N", 0.8333, 1.0, 0.367], ["N", 0.6667, 0.1667, 0.367], ["N", 0.8333, 0.5, 0.367], ["N", 0.0, 0.8333, 0.367], ["N", 1.0, 0.3333, 0.367], ["H", 0.3333, 1.0, 0.3451], ["H", 0.1667, 0.1667, 0.3451], ["H", 0.3333, 0.5, 0.3451], ["H", 0.5, 0.8333, 0.3451], ["H", 0.6667, 0.6667, 0.3451], ["H", 0.6667, 0.1667, 0.3451], ["H", 0.8333, 0.5, 0.3451], ["H", 0.0, 0.8333, 0.3451], ["H", 1.0, 0.3333, 0.3451], ["Ga", 0.9962, 0.4996, 0.0004], ["Ga", 0.1587, 0.8324, 0.9981], ["Ga", 0.9935, 0.9955, 0.998], ["Ga", 0.1616, 0.3325, 0.0076], ["Ga", 0.3293, 0.6733, 0.0025], ["Ga", 0.3321, 0.1683, 0.9976], ["Ga", 0.493, 0.5031, 1.0], ["Ga", 0.6598, 0.8342, 0.9978], ["Ga", 0.4959, 0.0022, 0.9967], ["Ga", 0.6646, 0.3322, 0.0006], ["Ga", 0.8265, 0.6657, 0.9991], ["Ga", 0.8326, 0.163, 0.0024], ["N", 0.1595, 0.6671, 0.0143], ["N", 0.3266, 0.9988, 0.0123], ["N", 0.1621, 0.1643, 0.0127], ["N", 0.3276, 0.502, 0.0144], ["N", 0.4979, 0.8388, 0.0139], ["N", 0.4979, 0.3372, 0.0132], ["N", 0.662, 0.6684, 0.0132], ["N", 0.829, 0.9946, 0.0137], ["N", 0.6648, 0.1652, 0.0139], ["N", 0.8305, 0.5017, 0.0134], ["N", 0.9933, 0.8312, 0.0132], ["N", 0.9968, 0.3349, 0.0156], ["Ga", 0.1653, 0.6673, 0.0561], ["Ga", 0.3327, 0.9991, 0.0547], ["Ga", 0.1663, 0.1638, 0.056], ["Ga", 0.3347, 0.5019, 0.0571], ["Ga", 0.5015, 0.836, 0.0556], ["Ga", 0.4997, 0.3336, 0.0554], ["Ga", 0.6668, 0.6678, 0.0554], ["Ga", 0.8327, 0.9982, 0.0557], ["Ga", 0.6654, 0.1657, 0.0558], ["Ga", 0.8328, 0.5006, 0.0557], ["Ga", 0.9994, 0.8327, 0.0553], ["Ga", 0.9983, 0.334, 0.0575], ["N", 0.0, 0.5, 0.0698], ["N", 0.1667, 0.8333, 0.0698], ["N", 0.0, 0.0, 0.0698], ["N", 0.1667, 0.3333, 0.0698], ["N", 0.3333, 0.6667, 0.0698], ["N", 0.3333, 0.1667, 0.0698], ["N", 0.5, 0.5, 0.0698], ["N", 0.6667, 0.8333, 0.0698], ["N", 0.5, 0.0, 0.0698], ["N", 0.6667, 0.3333, 0.0698], ["N", 0.8333, 0.6667, 0.0698], ["N", 0.8333, 0.1667, 0.0698], ["Ga", 0.0, 0.5, 0.112], ["Ga", 0.1667, 0.8333, 0.112], ["Ga", 0.0, 0.0, 0.112], ["Ga", 0.1667, 0.3333, 0.112], ["Ga", 0.3333, 0.6667, 0.112], ["Ga", 0.3333, 0.1667, 0.112], ["Ga", 0.5, 0.5, 0.112], ["Ga", 0.6667, 0.8333, 0.112], ["Ga", 0.5, 0.0, 0.112], ["Ga", 0.6667, 0.3333, 0.112], ["Ga", 0.8333, 0.6667, 0.112], ["Ga", 0.8333, 0.1667, 0.112], ["N", 0.1667, 0.6667, 0.1258], ["N", 0.3333, 1.0, 0.1258], ["N", 0.1667, 0.1667, 0.1258], ["N", 0.3333, 0.5, 0.1258], ["N", 0.5, 0.8333, 0.1258], ["N", 0.5, 0.3333, 0.1258], ["N", 0.6667, 0.6667, 0.1258], ["N", 0.8333, 1.0, 0.1258], ["N", 0.6667, 0.1667, 0.1258], ["N", 0.8333, 0.5, 0.1258], ["N", 0.0, 0.8333, 0.1258], ["N", 1.0, 0.3333, 0.1258], ["Ga", 0.1667, 0.6667, 0.1679], ["Ga", 0.3333, 1.0, 0.1679], ["Ga", 0.1667, 0.1667, 0.1679], ["Ga", 0.3333, 0.5, 0.1679], ["Ga", 0.5, 0.8333, 0.1679], ["Ga", 0.5, 0.3333, 0.1679], ["Ga", 0.6667, 0.6667, 0.1679], ["Ga", 0.8333, 1.0, 0.1679], ["Ga", 0.6667, 0.1667, 0.1679], ["Ga", 0.8333, 0.5, 0.1679], ["Ga", 0.0, 0.8333, 0.1679], ["Ga", 1.0, 0.3333, 0.1679], ["N", 0.0, 0.5, 0.1817], ["N", 0.1667, 0.8333, 0.1817], ["N", 0.0, 0.0, 0.1817], ["N", 0.1667, 0.3333, 0.1817], ["N", 0.3333, 0.6667, 0.1817], ["N", 0.3333, 0.1667, 0.1817], ["N", 0.5, 0.5, 0.1817], ["N", 0.6667, 0.8333, 0.1817], ["N", 0.5, 0.0, 0.1817], ["N", 0.6667, 0.3333, 0.1817], ["N", 0.8333, 0.6667, 0.1817], ["N", 0.8333, 0.1667, 0.1817], ["Ga", 0.0, 0.5, 0.2239], ["Ga", 0.1667, 0.8333, 0.2239], ["Ga", 0.0, 0.0, 0.2239], ["Ga", 0.1667, 0.3333, 0.2239], ["Ga", 0.3333, 0.6667, 0.2239], ["Ga", 0.3333, 0.1667, 0.2239], ["Ga", 0.5, 0.5, 0.2239], ["Ga", 0.6667, 0.8333, 0.2239], ["Ga", 0.5, 0.0, 0.2239], ["Ga", 0.6667, 0.3333, 0.2239], ["Ga", 0.8333, 0.6667, 0.2239], ["Ga", 0.8333, 0.1667, 0.2239], ["N", 0.1667, 0.6667, 0.2377], ["N", 0.3333, 1.0, 0.2377], ["N", 0.1667, 0.1667, 0.2377], ["N", 0.3333, 0.5, 0.2377], ["N", 0.5, 0.8333, 0.2377], ["N", 0.5, 0.3333, 0.2377], ["N", 0.6667, 0.6667, 0.2377], ["N", 0.8333, 1.0, 0.2377], ["N", 0.6667, 0.1667, 0.2377], ["N", 0.8333, 0.5, 0.2377], ["N", 0.0, 0.8333, 0.2377], ["N", 1.0, 0.3333, 0.2377], ["H", 0.3333, 1.0, 0.2597], ["H", 0.1667, 0.1667, 0.2597], ["H", 0.3333, 0.5, 0.2597], ["H", 0.5, 0.8333, 0.2597], ["H", 0.6667, 0.6667, 0.2597], ["H", 0.6667, 0.1667, 0.2597], ["H", 0.8333, 0.5, 0.2597], ["H", 0.0, 0.8333, 0.2597], ["H", 1.0, 0.3333, 0.2597], ["Ga", 0.632, 0.5493, 0.9406], ["Ga", 0.4799, 0.5726, 0.8417], ["O", 0.1903, 0.9739, 0.8005], ["O", 0.457, 0.3072, 0.6997], ["O", 0.6729, 0.2406, 0.9086], ["O", 0.2913, 0.4704, 0.7068], ["O", 0.0013, 0.6541, 0.913], ["O", 0.9638, 0.2658, 0.7474], ["O", 0.517, 0.8, 0.894], ["O", 0.174, 0.6928, 0.8007], ["Hf", 0.7049, 0.8146, 0.8815], ["Hf", 0.8294, 0.2974, 0.9388], ["O", 0.4472, 0.5755, 0.8029], ["O", 0.4448, 0.8074, 0.8313], ["O", 0.721, 0.4897, 0.8076], ["O", 0.5771, 0.7283, 0.6928], ["O", 0.795, 0.4083, 0.763], ["O", 0.4991, 0.036, 0.9582], ["O", 0.6555, 0.3245, 0.6446], ["Hf", 0.9995, 0.1397, 0.6691], ["O", 0.6619, 0.5693, 0.7512], ["Ga", 0.1608, 0.6528, 0.7378], ["O", 0.1082, 0.9383, 0.9018], ["O", 0.9945, 0.6484, 0.7492], ["O", 0.6407, 0.187, 0.8031], ["O", 0.4813, 0.6894, 0.7517], ["Hf", 0.8197, 0.3188, 0.6635], ["O", 0.6912, 0.1318, 0.7447], ["O", 0.7372, 0.999, 0.86], ["Hf", 0.4974, 0.1863, 0.9351], ["Hf", 0.4701, 0.7036, 0.935], ["O", 0.8443, 0.686, 0.6426], ["O", 0.998, 0.4744, 0.6455], ["O", 0.1579, 0.1312, 0.6874], ["O", 0.3188, 0.549, 0.8576], ["O", 0.9981, 0.4805, 0.9603], ["Ga", 0.2734, 0.9462, 0.8928], ["O", 0.0914, 0.101, 0.8494], ["O", 0.3023, 0.6591, 0.6482], ["Hf", 0.7855, 0.2013, 0.878], ["O", 0.2, 0.5349, 0.7604], ["O", 0.3894, 0.4029, 0.7565], ["O", 0.4922, 0.9503, 0.6475], ["O", 0.1189, 0.5901, 0.8686], ["Hf", 0.8024, 0.5276, 0.7301], ["O", 0.2993, 0.815, 0.9098], ["O", 0.682, 0.3269, 0.9611], ["Hf", 0.1709, 0.3396, 0.7548], ["O", 0.9557, 0.4047, 0.8037], ["O", 0.9768, 0.6898, 0.8317], ["O", 0.8328, 0.1018, 0.8071], ["Hf", 0.9289, 0.5939, 0.8719], ["O", 0.2678, 0.8776, 0.856], ["O", 0.5256, 0.9243, 0.7831], ["O", 0.3089, 0.8072, 0.7526], ["O", 0.8361, 0.9989, 0.6904], ["Hf", 0.6833, 0.6652, 0.6634], ["Ga", 0.4788, 0.4313, 0.8912], ["Ga", 0.8346, 0.2298, 0.7179], ["O", 0.6298, 0.8322, 0.9585], ["O", 0.9807, 0.9747, 0.9585], ["Ga", 0.4928, 0.3187, 0.6619], ["O", 0.3545, 0.195, 0.9594], ["O", 0.4512, 0.285, 0.8028], ["O", 0.6539, 0.7184, 0.8448], ["Hf", 0.3149, 0.8378, 0.6742], ["O", 0.4754, 0.9063, 0.7044], ["O", 0.7885, 0.4004, 0.8589], ["Hf", 0.2763, 0.1484, 0.781], ["O", 0.525, 0.4907, 0.6446], ["O", 0.3658, 0.1353, 0.8971], ["O", 0.144, 0.2443, 0.7939], ["O", 0.9521, 0.3851, 0.9037], ["O", 0.1779, 0.6548, 0.6978], ["O", 0.5995, 0.1313, 0.8537], ["Hf", 0.1782, 0.4864, 0.6742], ["Ga", 0.3003, 0.1492, 0.7145], ["O", 0.7059, 0.1427, 0.6874], ["Hf", 0.1493, 0.6516, 0.9374], ["Ga", 0.9116, 0.0693, 0.935], ["Hf", 0.641, 0.9348, 0.6774], ["O", 0.7037, 0.5755, 0.6981], ["O", 0.6736, 0.8311, 0.6429], ["Hf", 0.944, 0.5647, 0.7945], ["O", 0.3493, 0.1719, 0.6417], ["O", 0.0642, 0.2041, 0.9118], ["Ga", 0.0104, 0.1761, 0.8262], ["O", 0.0308, 0.0128, 0.6409], ["O", 0.5716, 0.62, 0.9082], ["Hf", 0.8148, 0.2425, 0.7802], ["O", 0.8832, 0.1806, 0.9642], ["O", 0.2592, 0.5669, 0.9147], ["O", 0.4846, 0.5423, 0.961], ["O", 0.1844, 0.1617, 0.7433], ["Hf", 0.4945, 0.5716, 0.7236], ["O", 0.8554, 0.9087, 0.9118], ["O", 0.8014, 0.6562, 0.9576], ["Hf", 0.1376, 0.4139, 0.8851], ["Hf", 0.3718, 0.7152, 0.786], ["Hf", 0.5471, 0.4831, 0.7861], ["Hf", 0.3315, 0.7329, 0.8702], ["Hf", 0.1654, 0.1366, 0.8883], ["O", 0.8495, 0.1674, 0.6418], ["Hf", 0.6161, 0.3153, 0.8334], ["O", 0.9944, 0.3078, 0.6893], ["O", 0.8321, 0.6972, 0.8883], ["O", 0.9866, 0.2784, 0.8558], ["Hf", 0.4812, 0.9911, 0.7449], ["O", 0.7924, 0.1138, 0.915], ["O", 0.2914, 0.3466, 0.8874], ["Ga", 0.1905, 0.0225, 0.6602], ["O", 0.3219, 0.6928, 0.9633], ["O", 0.1888, 0.862, 0.6438], ["O", 0.1617, 0.3357, 0.6455], ["O", 0.3865, 0.1061, 0.7488], ["Ga", 0.1641, 0.8288, 0.8227], ["O", 0.8302, 0.3996, 0.704], ["O", 0.5224, 0.4268, 0.853], ["O", 0.1139, 0.7944, 0.9591], ["Hf", 0.9504, 0.8021, 0.9277], ["O", 0.5623, 0.3911, 0.9198], ["O", 0.2784, 0.9855, 0.6926], ["Hf", 0.6211, 0.0029, 0.8251]]}, "structure_after_r2scan": {"lattice_angstrom": [[9.567, 5.524, 0.0], [-9.567, 5.524, 0.0], [0.0, 0.0, 46.394]], "sites_fractional": [["Ga", 0.0039, 0.4984, 0.6056], ["Ga", 0.1694, 0.8344, 0.6044], ["Ga", 0.0034, 0.9982, 0.6025], ["Ga", 0.1687, 0.3332, 0.605], ["Ga", 0.3337, 0.668, 0.6071], ["Ga", 0.3371, 0.1667, 0.6024], ["Ga", 0.5026, 0.4986, 0.6041], ["Ga", 0.6703, 0.8351, 0.6033], ["Ga", 0.5012, 0.9955, 0.6072], ["Ga", 0.668, 0.3327, 0.6044], ["Ga", 0.839, 0.6685, 0.6051], ["Ga", 0.8375, 0.1646, 0.6041], ["N", 0.1683, 0.6665, 0.5917], ["N", 0.339, 0.9996, 0.5908], ["N", 0.1708, 0.169, 0.5901], ["N", 0.3362, 0.5022, 0.5924], ["N", 0.4998, 0.8308, 0.5915], ["N", 0.5039, 0.3344, 0.5902], ["N", 0.6687, 0.6659, 0.5909], ["N", 0.8371, 0.9994, 0.5899], ["N", 0.667, 0.1635, 0.5921], ["N", 0.8364, 0.4992, 0.5917], ["N", 0.0039, 0.8325, 0.5901], ["N", 0.0028, 0.3324, 0.5904], ["Ga", 0.1669, 0.6665, 0.5494], ["Ga", 0.3346, 0.9995, 0.5489], ["Ga", 0.1672, 0.1677, 0.5484], ["Ga", 0.3336, 0.5008, 0.5495], ["Ga", 0.4992, 0.8329, 0.5493], ["Ga", 0.5009, 0.3338, 0.5483], ["Ga", 0.6671, 0.6666, 0.5489], ["Ga", 0.8338, 0.0002, 0.5483], ["Ga", 0.666, 0.1655, 0.5494], ["Ga", 0.8342, 0.5002, 0.5493], ["Ga", 0.0005, 0.8328, 0.5485], ["Ga", 0.0004, 0.3334, 0.5488], ["N", 0.0, 0.5, 0.535], ["N", 0.1667, 0.8333, 0.535], ["N", 0.0, 0.0, 0.535], ["N", 0.1667, 0.3333, 0.535], ["N", 0.3333, 0.6667, 0.535], ["N", 0.3333, 0.1667, 0.535], ["N", 0.5, 0.5, 0.535], ["N", 0.6667, 0.8333, 0.535], ["N", 0.5, 0.0, 0.535], ["N", 0.6667, 0.3333, 0.535], ["N", 0.8333, 0.6667, 0.535], ["N", 0.8333, 0.1667, 0.535], ["Ga", 0.0, 0.5, 0.4928], ["Ga", 0.1667, 0.8333, 0.4928], ["Ga", 0.0, 0.0, 0.4928], ["Ga", 0.1667, 0.3333, 0.4928], ["Ga", 0.3333, 0.6667, 0.4928], ["Ga", 0.3333, 0.1667, 0.4928], ["Ga", 0.5, 0.5, 0.4928], ["Ga", 0.6667, 0.8333, 0.4928], ["Ga", 0.5, 0.0, 0.4928], ["Ga", 0.6667, 0.3333, 0.4928], ["Ga", 0.8333, 0.6667, 0.4928], ["Ga", 0.8333, 0.1667, 0.4928], ["N", 0.1667, 0.6667, 0.479], ["N", 0.3333, 1.0, 0.479], ["N", 0.1667, 0.1667, 0.479], ["N", 0.3333, 0.5, 0.479], ["N", 0.5, 0.8333, 0.479], ["N", 0.5, 0.3333, 0.479], ["N", 0.6667, 0.6667, 0.479], ["N", 0.8333, 1.0, 0.479], ["N", 0.6667, 0.1667, 0.479], ["N", 0.8333, 0.5, 0.479], ["N", 0.0, 0.8333, 0.479], ["N", 1.0, 0.3333, 0.479], ["Ga", 0.1667, 0.6667, 0.4368], ["Ga", 0.3333, 1.0, 0.4368], ["Ga", 0.1667, 0.1667, 0.4368], ["Ga", 0.3333, 0.5, 0.4368], ["Ga", 0.5, 0.8333, 0.4368], ["Ga", 0.5, 0.3333, 0.4368], ["Ga", 0.6667, 0.6667, 0.4368], ["Ga", 0.8333, 1.0, 0.4368], ["Ga", 0.6667, 0.1667, 0.4368], ["Ga", 0.8333, 0.5, 0.4368], ["Ga", 0.0, 0.8333, 0.4368], ["Ga", 1.0, 0.3333, 0.4368], ["N", 0.0, 0.5, 0.423], ["N", 0.1667, 0.8333, 0.423], ["N", 0.0, 0.0, 0.423], ["N", 0.1667, 0.3333, 0.423], ["N", 0.3333, 0.6667, 0.423], ["N", 0.3333, 0.1667, 0.423], ["N", 0.5, 0.5, 0.423], ["N", 0.6667, 0.8333, 0.423], ["N", 0.5, 0.0, 0.423], ["N", 0.6667, 0.3333, 0.423], ["N", 0.8333, 0.6667, 0.423], ["N", 0.8333, 0.1667, 0.423], ["Ga", 0.0, 0.5, 0.3808], ["Ga", 0.1667, 0.8333, 0.3808], ["Ga", 0.0, 0.0, 0.3808], ["Ga", 0.1667, 0.3333, 0.3808], ["Ga", 0.3333, 0.6667, 0.3808], ["Ga", 0.3333, 0.1667, 0.3808], ["Ga", 0.5, 0.5, 0.3808], ["Ga", 0.6667, 0.8333, 0.3808], ["Ga", 0.5, 0.0, 0.3808], ["Ga", 0.6667, 0.3333, 0.3808], ["Ga", 0.8333, 0.6667, 0.3808], ["Ga", 0.8333, 0.1667, 0.3808], ["N", 0.1667, 0.6667, 0.367], ["N", 0.3333, 1.0, 0.367], ["N", 0.1667, 0.1667, 0.367], ["N", 0.3333, 0.5, 0.367], ["N", 0.5, 0.8333, 0.367], ["N", 0.5, 0.3333, 0.367], ["N", 0.6667, 0.6667, 0.367], ["N", 0.8333, 1.0, 0.367], ["N", 0.6667, 0.1667, 0.367], ["N", 0.8333, 0.5, 0.367], ["N", 0.0, 0.8333, 0.367], ["N", 1.0, 0.3333, 0.367], ["H", 0.3333, 1.0, 0.3451], ["H", 0.1667, 0.1667, 0.3451], ["H", 0.3333, 0.5, 0.3451], ["H", 0.5, 0.8333, 0.3451], ["H", 0.6667, 0.6667, 0.3451], ["H", 0.6667, 0.1667, 0.3451], ["H", 0.8333, 0.5, 0.3451], ["H", 0.0, 0.8333, 0.3451], ["H", 1.0, 0.3333, 0.3451], ["Ga", 0.9983, 0.5001, 0.0007], ["Ga", 0.1604, 0.8326, 0.9983], ["Ga", 0.9947, 0.9953, 0.9981], ["Ga", 0.1619, 0.3322, 0.0067], ["Ga", 0.3311, 0.6735, 0.0026], ["Ga", 0.3346, 0.169, 0.9978], ["Ga", 0.4948, 0.5031, 0.0], ["Ga", 0.6609, 0.8339, 0.998], ["Ga", 0.4978, 0.0025, 0.9969], ["Ga", 0.6669, 0.3326, 0.0007], ["Ga", 0.8279, 0.666, 0.9992], ["Ga", 0.834, 0.163, 0.0024], ["N", 0.1615, 0.6678, 0.0145], ["N", 0.3286, 0.9992, 0.0125], ["N", 0.1636, 0.1646, 0.0126], ["N", 0.3286, 0.5015, 0.0143], ["N", 0.4996, 0.839, 0.0141], ["N", 0.5004, 0.3379, 0.0133], ["N", 0.6635, 0.6684, 0.0134], ["N", 0.8303, 0.9948, 0.0138], ["N", 0.6666, 0.1654, 0.014], ["N", 0.8326, 0.5024, 0.0135], ["N", 0.9946, 0.8312, 0.0133], ["N", 0.9979, 0.335, 0.0158], ["Ga", 0.1656, 0.6674, 0.0561], ["Ga", 0.333, 0.9992, 0.0547], ["Ga", 0.1664, 0.164, 0.0558], ["Ga", 0.3344, 0.5015, 0.0568], ["Ga", 0.5015, 0.836, 0.0556], ["Ga", 0.5001, 0.3339, 0.0554], ["Ga", 0.6671, 0.6678, 0.0554], ["Ga", 0.8327, 0.9981, 0.0556], ["Ga", 0.6656, 0.1656, 0.0557], ["Ga", 0.8331, 0.5008, 0.0557], ["Ga", 0.9994, 0.8327, 0.0553], ["Ga", 0.9986, 0.3339, 0.0574], ["N", 0.0, 0.5, 0.0698], ["N", 0.1667, 0.8333, 0.0698], ["N", 0.0, 0.0, 0.0698], ["N", 0.1667, 0.3333, 0.0698], ["N", 0.3333, 0.6667, 0.0698], ["N", 0.3333, 0.1667, 0.0698], ["N", 0.5, 0.5, 0.0698], ["N", 0.6667, 0.8333, 0.0698], ["N", 0.5, 0.0, 0.0698], ["N", 0.6667, 0.3333, 0.0698], ["N", 0.8333, 0.6667, 0.0698], ["N", 0.8333, 0.1667, 0.0698], ["Ga", 0.0, 0.5, 0.112], ["Ga", 0.1667, 0.8333, 0.112], ["Ga", 0.0, 0.0, 0.112], ["Ga", 0.1667, 0.3333, 0.112], ["Ga", 0.3333, 0.6667, 0.112], ["Ga", 0.3333, 0.1667, 0.112], ["Ga", 0.5, 0.5, 0.112], ["Ga", 0.6667, 0.8333, 0.112], ["Ga", 0.5, 0.0, 0.112], ["Ga", 0.6667, 0.3333, 0.112], ["Ga", 0.8333, 0.6667, 0.112], ["Ga", 0.8333, 0.1667, 0.112], ["N", 0.1667, 0.6667, 0.1258], ["N", 0.3333, 1.0, 0.1258], ["N", 0.1667, 0.1667, 0.1258], ["N", 0.3333, 0.5, 0.1258], ["N", 0.5, 0.8333, 0.1258], ["N", 0.5, 0.3333, 0.1258], ["N", 0.6667, 0.6667, 0.1258], ["N", 0.8333, 1.0, 0.1258], ["N", 0.6667, 0.1667, 0.1258], ["N", 0.8333, 0.5, 0.1258], ["N", 0.0, 0.8333, 0.1258], ["N", 1.0, 0.3333, 0.1258], ["Ga", 0.1667, 0.6667, 0.1679], ["Ga", 0.3333, 1.0, 0.1679], ["Ga", 0.1667, 0.1667, 0.1679], ["Ga", 0.3333, 0.5, 0.1679], ["Ga", 0.5, 0.8333, 0.1679], ["Ga", 0.5, 0.3333, 0.1679], ["Ga", 0.6667, 0.6667, 0.1679], ["Ga", 0.8333, 1.0, 0.1679], ["Ga", 0.6667, 0.1667, 0.1679], ["Ga", 0.8333, 0.5, 0.1679], ["Ga", 0.0, 0.8333, 0.1679], ["Ga", 1.0, 0.3333, 0.1679], ["N", 0.0, 0.5, 0.1817], ["N", 0.1667, 0.8333, 0.1817], ["N", 0.0, 0.0, 0.1817], ["N", 0.1667, 0.3333, 0.1817], ["N", 0.3333, 0.6667, 0.1817], ["N", 0.3333, 0.1667, 0.1817], ["N", 0.5, 0.5, 0.1817], ["N", 0.6667, 0.8333, 0.1817], ["N", 0.5, 0.0, 0.1817], ["N", 0.6667, 0.3333, 0.1817], ["N", 0.8333, 0.6667, 0.1817], ["N", 0.8333, 0.1667, 0.1817], ["Ga", 0.0, 0.5, 0.2239], ["Ga", 0.1667, 0.8333, 0.2239], ["Ga", 0.0, 0.0, 0.2239], ["Ga", 0.1667, 0.3333, 0.2239], ["Ga", 0.3333, 0.6667, 0.2239], ["Ga", 0.3333, 0.1667, 0.2239], ["Ga", 0.5, 0.5, 0.2239], ["Ga", 0.6667, 0.8333, 0.2239], ["Ga", 0.5, 0.0, 0.2239], ["Ga", 0.6667, 0.3333, 0.2239], ["Ga", 0.8333, 0.6667, 0.2239], ["Ga", 0.8333, 0.1667, 0.2239], ["N", 0.1667, 0.6667, 0.2377], ["N", 0.3333, 1.0, 0.2377], ["N", 0.1667, 0.1667, 0.2377], ["N", 0.3333, 0.5, 0.2377], ["N", 0.5, 0.8333, 0.2377], ["N", 0.5, 0.3333, 0.2377], ["N", 0.6667, 0.6667, 0.2377], ["N", 0.8333, 1.0, 0.2377], ["N", 0.6667, 0.1667, 0.2377], ["N", 0.8333, 0.5, 0.2377], ["N", 0.0, 0.8333, 0.2377], ["N", 1.0, 0.3333, 0.2377], ["H", 0.3333, 1.0, 0.2597], ["H", 0.1667, 0.1667, 0.2597], ["H", 0.3333, 0.5, 0.2597], ["H", 0.5, 0.8333, 0.2597], ["H", 0.6667, 0.6667, 0.2597], ["H", 0.6667, 0.1667, 0.2597], ["H", 0.8333, 0.5, 0.2597], ["H", 0.0, 0.8333, 0.2597], ["H", 1.0, 0.3333, 0.2597], ["Ga", 0.6347, 0.5492, 0.9405], ["Ga", 0.4825, 0.5718, 0.8415], ["O", 0.1965, 0.9721, 0.8021], ["O", 0.467, 0.2934, 0.7], ["O", 0.6785, 0.2428, 0.909], ["O", 0.3239, 0.4977, 0.7018], ["O", 0.0019, 0.6516, 0.9139], ["O", 0.9742, 0.2539, 0.7478], ["O", 0.5219, 0.7995, 0.8947], ["O", 0.1793, 0.6919, 0.8012], ["Hf", 0.7088, 0.8144, 0.8812], ["Hf", 0.8355, 0.2991, 0.9388], ["O", 0.4472, 0.5741, 0.8029], ["O", 0.4525, 0.8062, 0.8322], ["O", 0.7297, 0.4888, 0.8065], ["O", 0.5985, 0.7595, 0.6933], ["O", 0.7868, 0.3953, 0.7587], ["O", 0.5038, 0.0365, 0.9585], ["O", 0.6598, 0.3266, 0.6452], ["Hf", 0.0139, 0.1551, 0.668], ["O", 0.6749, 0.59, 0.7535], ["Ga", 0.162, 0.6515, 0.7378], ["O", 0.1143, 0.9387, 0.9032], ["O", 0.9966, 0.6469, 0.7509], ["O", 0.6493, 0.1896, 0.8024], ["O", 0.4932, 0.7113, 0.7525], ["Hf", 0.8286, 0.335, 0.6671], ["O", 0.7016, 0.0985, 0.7457], ["O", 0.7403, 0.9994, 0.8604], ["Hf", 0.5027, 0.187, 0.9352], ["Hf", 0.4721, 0.7019, 0.9354], ["O", 0.8375, 0.6854, 0.6439], ["O", 0.0036, 0.4737, 0.6448], ["O", 0.1635, 0.1388, 0.6882], ["O", 0.3237, 0.5486, 0.8584], ["O", 0.0038, 0.4807, 0.961], ["Ga", 0.2781, 0.9458, 0.8934], ["O", 0.0884, 0.0966, 0.851], ["O", 0.3081, 0.6666, 0.6475], ["Hf", 0.7892, 0.202, 0.878], ["O", 0.2056, 0.5339, 0.7593], ["O", 0.3996, 0.419, 0.755], ["O", 0.497, 0.9591, 0.6472], ["O", 0.1253, 0.5918, 0.8697], ["Hf", 0.8034, 0.5345, 0.7306], ["O", 0.3028, 0.8136, 0.9104], ["O", 0.6875, 0.3275, 0.9615], ["Hf", 0.179, 0.3378, 0.7582], ["O", 0.961, 0.4053, 0.8007], ["O", 0.9825, 0.6863, 0.8325], ["O", 0.8378, 0.1046, 0.8072], ["Hf", 0.9337, 0.5912, 0.8726], ["O", 0.2751, 0.8788, 0.8567], ["O", 0.5185, 0.9274, 0.7849], ["O", 0.3101, 0.8076, 0.7521], ["O", 0.8501, 0.0279, 0.6948], ["Hf", 0.6758, 0.6671, 0.6638], ["Ga", 0.4851, 0.4308, 0.8907], ["Ga", 0.8467, 0.1661, 0.7181], ["O", 0.6324, 0.8297, 0.959], ["O", 0.9819, 0.9732, 0.9588], ["Ga", 0.4967, 0.3185, 0.6623], ["O", 0.3611, 0.197, 0.9599], ["O", 0.4583, 0.2865, 0.802], ["O", 0.657, 0.7165, 0.8447], ["Hf", 0.3169, 0.8406, 0.6741], ["O", 0.4804, 0.9152, 0.7028], ["O", 0.7932, 0.4, 0.8587], ["Hf", 0.2852, 0.1425, 0.7818], ["O", 0.5214, 0.4898, 0.6449], ["O", 0.3708, 0.1349, 0.898], ["O", 0.1544, 0.2438, 0.7962], ["O", 0.9567, 0.3875, 0.9037], ["O", 0.1844, 0.6589, 0.6978], ["O", 0.6043, 0.1334, 0.8532], ["Hf", 0.1878, 0.4956, 0.674], ["Ga", 0.3056, 0.1478, 0.715], ["O", 0.7153, 0.1613, 0.6907], ["Hf", 0.1526, 0.6515, 0.9375], ["Ga", 0.9146, 0.0692, 0.935], ["Hf", 0.6486, 0.9534, 0.6756], ["O", 0.6793, 0.5784, 0.7003], ["O", 0.6789, 0.8393, 0.6429], ["Hf", 0.9474, 0.5662, 0.7945], ["O", 0.3494, 0.1725, 0.6421], ["O", 0.0705, 0.2056, 0.9129], ["Ga", 0.011, 0.173, 0.8272], ["O", 0.0305, 0.0141, 0.6417], ["O", 0.5763, 0.6193, 0.9082], ["Hf", 0.8171, 0.241, 0.7779], ["O", 0.8907, 0.1831, 0.9646], ["O", 0.2621, 0.564, 0.9157], ["O", 0.4868, 0.5408, 0.9611], ["O", 0.1963, 0.1657, 0.7447], ["Hf", 0.5109, 0.5959, 0.724], ["O", 0.8586, 0.9093, 0.9117], ["O", 0.8029, 0.6566, 0.9581], ["Hf", 0.1432, 0.4143, 0.8855], ["Hf", 0.3755, 0.7174, 0.7866], ["Hf", 0.5514, 0.4869, 0.7855], ["Hf", 0.339, 0.7342, 0.8704], ["Hf", 0.1694, 0.1363, 0.8893], ["O", 0.8429, 0.1557, 0.6438], ["Hf", 0.623, 0.3161, 0.8324], ["O", 0.0044, 0.3187, 0.6901], ["O", 0.8366, 0.6967, 0.8885], ["O", 0.9906, 0.2801, 0.8561], ["Hf", 0.486, 0.9858, 0.7448], ["O", 0.7974, 0.1166, 0.9154], ["O", 0.2967, 0.3451, 0.8876], ["Ga", 0.191, 0.0237, 0.661], ["O", 0.3254, 0.6937, 0.9637], ["O", 0.1902, 0.8647, 0.6438], ["O", 0.164, 0.3367, 0.6451], ["O", 0.3946, 0.1032, 0.7496], ["Ga", 0.1691, 0.8254, 0.8238], ["O", 0.8528, 0.4628, 0.6975], ["O", 0.5273, 0.4262, 0.8524], ["O", 0.1173, 0.7936, 0.9596], ["Hf", 0.9522, 0.8013, 0.9277], ["O", 0.5652, 0.3905, 0.92], ["O", 0.2705, 0.9798, 0.6934], ["Hf", 0.6266, 0.0051, 0.8249]]}, "definitions": "The barrier for holes is the channel's valence edge less the insulator's, and that for electrons is the insulator's conduction edge less the channel's. By our own rule, the glass's valence edge passes over one filled level for every 20 anions, which in oxides usually puts it 0.2 to 0.7 eV under the highest, and with nitrogen can put it further. Its conduction edge passes over up to as many empty levels that are spread over fewer than ten atoms.", "run_times": ["r²SCAN and HSE06 on the channel's crystal (4 atoms): 11 s on 16 vCPUs (Intel Xeon).", "melt, quench and vibrations of the glass with PET-MAD, 6 runs (114 atoms): 1,248 to 3,515 s each on 4 vCPUs (AMD EPYC, Intel Xeon).", "r²SCAN relaxation of the glass in the DFT code, 6 runs (114 atoms): 141 to 385 s each on 16 vCPUs (AMD EPYC).", "levels of the glass in the DFT code, once with HSE06 and twice with dielectric-dependent PBE0, 6 runs (114 atoms): 635 to 1,113 s each on 16 vCPUs (AMD EPYC, Intel Xeon).", "melt and quench of the insulator on the channel with PET-MAD, 10 runs (291 atoms): 1,010 to 2,972 s each on 16 vCPUs (AMD EPYC, Intel Xeon).", "r²SCAN relaxation of the stack in the DFT code, 10 runs (381 atoms): 409 to 801 s each on 16 vCPUs (AMD EPYC, Intel Xeon)."]}